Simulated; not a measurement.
{"formula": "CaNbSbO6", "space_group": "P-31c", "property": "band gap", "method": {"name": "HSE06, without phonons or spin–orbit coupling, but for the values that name the coupling", "program": "dft"}, "notes": ["HSE06's band edges were sought on its k-mesh, at points where the ground state's bands lie at or near their edges, and where its own levels pointed to a narrower gap. So a place that symmetry doesn't fix is usually taken from those bands, and is only rough.", "The change that spin–orbit coupling makes to the gap is from HSE06 made self-consistent with it.", "Coordinates of k are in the reciprocal axes of the conventional cell."], "values": {"band_gap_eV": 4.42, "gap_type": "indirect", "valence_top_at": "near k = (0.51, −0.25, 0.44)", "conduction_bottom_at": "Γ", "least_direct_gap_eV": 4.49, "least_direct_gap_at": "Γ", "band_gap_with_spin_orbit_eV": 4.42, "least_direct_gap_with_spin_orbit_eV": 4.48}, "structure": {"cell": {"a": 5.291, "c": 9.946}, "sites": [["Ca", "2b", 0, 0, 0], ["Nb", "2c", "1/3", "2/3", 0.25], ["Sb", "2d", "2/3", "1/3", 0.25], ["O", "12i", 0.0016, 0.3717, 0.6413]], "relaxed_in": "r²SCAN", "starting_structure": "a calculated one from the Alexandria database"}, "ground_state": {"method": "r²SCAN", "program": "dft", "energy_above_hull_meV_per_atom": 68, "band_gap_eV": 3.36, "band_gap_with_spin_orbit_eV": 3.36, "magnetic_order": "none"}, "notes_on_the_results": {"on_the_method": {"known_error": "In our tests on 35 oxides of early transition metals to which it gave over 4 eV, HSE06's gap was always wider than the measured one, mostly an edge of absorption, by 1.0 eV on average."}}, "run_times": {"this_property": ["HSE06 single point with band energies, 2 runs (18 atoms, 32 k-points): 24 s (bands at 1 k-point) and 25 s (bands at 2 k-points) on 16 vCPUs (AMD EPYC).", "HSE06+SOC single point with band energies (18 atoms, 32 k-points, bands at 1 k-point): 1.7 min on 32 vCPUs (AMD EPYC).", "Together these used 69 vCPU-minutes."]}}